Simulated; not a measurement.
{"material": "amorphous Ga₀.₈Ta₀.₂O₁.₇ on InAs", "family": "amorphous insulators on silicon, germanium and other cubic channels", "design": {"channel": "InAs", "host": "Ga", "guest": "Ta", "share": 0.2, "nitrogen": 0}, "what": "band alignment of amorphous Ga₀.₈Ta₀.₂O₁.₇ and InAs(001), as the mean of 10 stacks", "method": "A stack is periodic, with two abrupt interfaces on InAs(001), and has no native oxide, interlayer, hydrogen or fixed charge. Both of the channel's faces end in In. The insulator has just enough extra anions to take the electrons of the faces' cut bonds. The insulator was melted and quenched between the faces by the learned potential PET-MAD, with every mass set to 25 u, under restraints that keep the channel whole, its back bonds free of anions, the anions apart and the film unpolarised. Then r²SCAN relaxed it for up to about eight steps at one k-point, with the channel's inner planes held, and lined up the two sides by the potentials at their atoms. The insulator's edges are medians over 6 cells of the glass alone, which PET-MAD quenched and r²SCAN relaxed. They are from PBE0 with 1/ε∞ of exact exchange, in one snapshot of PET-MAD's zero-point and 300 K vibrations. The channel's edges are HSE06's at r²SCAN's lattice, with the valence edge raised as spin–orbit coupling raises r²SCAN's. The code is our DFT code, but for the channel's lattice and spin–orbit shift and the glass's ε∞, which are VASP's. The optical permittivity is from r²SCAN in VASP.", "check_against_measurements": {"summary": "This method failed its check, against internal photoemission from one group on 12 channels and photoemission from seven groups on silicon. Between channels, a change in the insulator's conduction edge over the channel's valence edge was 0.68 eV off (root mean square), where 0.5 was allowed and predicting no change gives 0.70. A change of insulator was 0.69 eV off for electrons, against 0.64, and 0.87 for holes, against 0.92. Without silica, both were about twice as far off as predicting no change. Against internal photoemission, the conduction edges of insulators other than silica lay 0.5 eV too low on silicon, on average, and 0.5 eV too high on germanium. Barriers for holes were 0.7 eV too high on average, and Al₂O₃'s and HfO₂'s on silicon 0.9 to 2.3 eV too high. Nine of the alloy channels weren't compared, SiGe among them. The channel's gap, which the barrier for electrons subtracts, is unchecked, as are the density, the permittivity and the bonds.", "properties": {}}, "caveats": ["The potential feels no long-range field, and it sets where the ions near the interface end up, and so the interface's dipole. Melting eight pairs again in r²SCAN moved their mean barriers by up to 0.7 eV, and the standard errors leave that out.", "A stack has a gap if r²SCAN gives it over 0.3 eV at its one k-point. The others are averaged in, and the mean is unsound if they are the majority.", "By our own rule, a cell is partly crystallised if its cations' strongest Bragg peak is over half a perfect crystal's. Glassy ones have 0.15 to 0.4 of it, and some lie between.", "The hybrid's gaps of these glasses can miss those of real films by about 2 eV either way. Silica's is 9.9 eV against a measured 8.9 (Afanas'ev and Stesmans, 2000)."], "percent_of_stacks_with_a_gap": 100.0, "channel_gap_ev": 0.236, "values": {"electron_barrier_ev": 2.05, "hole_barrier_ev": 3.192, "insulator_gap_ev": 5.478, "density_g_cm3": 5.512, "optical_permittivity": 3.398}, "standard_errors_of_sampling": {"electron_barrier_ev": 0.099, "hole_barrier_ev": 0.098, "insulator_gap_ev": 0.048, "density_g_cm3": 0.052, "optical_permittivity": 0.037}, "standard_deviation_between_stacks_ev": 0.289, "with_the_glass_edges_from": {"r2scan": {"electron_barrier_ev": 1.351, "hole_barrier_ev": 1.816}, "hse06": {"electron_barrier_ev": 1.724, "hole_barrier_ev": 2.592}, "dielectric_dependent_pbe0_at_rest": {"electron_barrier_ev": 2.209, "hole_barrier_ev": 3.293}}, "partly_crystallised_but_counted_with_the_rest": {"stacks": "0 of 10", "cells_of_the_glass": "0 of 6"}, "definitions": "The barrier for holes is the channel's valence edge less the insulator's, and that for electrons is the insulator's conduction edge less the channel's. By our own rule, the glass's valence edge passes over one filled level for every 20 anions, which in oxides usually puts it 0.2 to 0.7 eV under the highest, and with nitrogen can put it further. Its conduction edge passes over up to as many empty levels that are spread over fewer than ten atoms.", "run_times": ["r²SCAN and HSE06 on the channel's crystal in our DFT code (8 atoms): 52 s on 16 vCPUs (AMD EPYC).", "melt, quench and vibrations of the glass with PET-MAD, 6 runs (119 atoms): 1,304 to 4,100 s each on 4 vCPUs (AMD EPYC, Intel Xeon).", "r²SCAN relaxation of the glass in our DFT code, 6 runs (119 atoms): 457 to 924 s each on 16 vCPUs (AMD EPYC, Intel Xeon).", "levels of the glass in our DFT code, once with HSE06 and twice with dielectric-dependent PBE0, 6 runs (119 atoms): 410 to 1,255 s each on 16 vCPUs (AMD EPYC, Intel Xeon).", "melt and quench of the insulator on the channel with PET-MAD, 10 runs (273 atoms): 651 to 1,798 s each on 16 vCPUs (AMD EPYC, Intel Xeon).", "r²SCAN relaxation of the stack in our DFT code, 10 runs (273 atoms): 315 to 764 s each on 16 vCPUs (AMD EPYC, Intel Xeon)."]}